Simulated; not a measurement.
{"series": "A free film of polar orthorhombic (Pca2₁) Hf0.5Zr0.5O2 with (101) faces, at its crystal's own lattice, with 1 × (F⁻ added on the polarisation's positive face and O replaced by F on its negative one) in the cell", "what_changes": "the thickness", "about": "These values are gathered from the members' own records, and the series may have further members that aren't given here. A pair of members is compared in the methods that have both. The methods disagree on it if two put it in opposite orders, each by more than any stated margin, and it's otherwise too close to tell if one is within that margin. Signs are counted likewise. A percentage is null where the mean size is within the margin. Agreement between methods doesn't show that they're right.", "quantities": [{"quantity": "the mean surface energy of its two faces, against free HF and H2O at 0 K, in J/m²", "methods_and_checks": ["Single points, in VASP unless another code is named, on r²SCAN+rVV10 structures that the learned potential PET-MAD searched, at 0 K with static nuclei. One-shot HSE06 is HSE06's energy and levels on r²SCAN+rVV10's orbitals, without self-consistency. It hasn't been checked against measurements. A search with twice the effort, from another seed, found a lower form, by over 0.02 J/m², in 3 of 34 films with an ending or moved ions that keep their phase. The largest gain was 0.09 J/m², or 8% of their mean surface energy. The records give the forms so found, but a film with no such start may have missed as much."], "members": [{"member": "4 layers", "note": "The bare film that its change counts from is only metastable, 0.17 J/m² over one that has left the phase, in r²SCAN+rVV10. Its polar shift is only rough, and can be off by up to 40% of the crystal's. It's taken from its middle cations' bonded anions alone, as the film is too thin or too rearranged for their whole cages.", "r²SCAN+rVV10": 1.257, "r²SCAN": 1.025, "PBEsol": 0.968, "LDA": 1.172, "one-shot HSE06": 0.922, "HSE06": 0.918}, {"member": "6 layers", "note": "The bare film that its change counts from is only metastable, 0.07 J/m² over one that has left the phase, in r²SCAN+rVV10.", "r²SCAN+rVV10": 1.27, "r²SCAN": 1.031, "PBEsol": 0.974, "LDA": 1.176, "one-shot HSE06": 0.931, "HSE06": 0.928}, {"member": "8 layers", "note": "The bare film that its change counts from is only metastable, 0.21 J/m² over one that has left the phase, in r²SCAN+rVV10.", "r²SCAN+rVV10": 1.274, "r²SCAN": 1.041, "PBEsol": 0.998, "LDA": 1.203, "one-shot HSE06": 0.967, "HSE06": 0.964}, {"member": "12 layers", "note": "The bare film that its change counts from is only metastable, 0.32 J/m² over one that has left the phase, in r²SCAN+rVV10.", "r²SCAN+rVV10": 1.276, "r²SCAN": 1.043, "PBEsol": 0.998, "LDA": 1.202, "one-shot HSE06": 0.97}], "agreement": {"margin": 0.02, "all methods": {"on_each_member's_sign": {"agree": 4, "disagree": 0}, "on_each_pair's_order": {"agree": 0, "disagree": 0, "too_close_to_tell": 6}}, "r²SCAN against r²SCAN+rVV10": {"on_each_member's_sign": {"agree": 4, "disagree": 0}, "on_each_pair's_order": {"agree": 0, "disagree": 0, "too_close_to_tell": 6}, "mean_difference": -0.234, "mean_absolute_difference_as_percent_of_the_mean_size": 18.5, "mean_absolute_difference_in_changes_between_members_as_percent_of_their_mean_size": null}, "PBEsol against r²SCAN+rVV10": {"on_each_member's_sign": {"agree": 4, "disagree": 0}, "on_each_pair's_order": {"agree": 0, "disagree": 0, "too_close_to_tell": 6}, "mean_difference": -0.285, "mean_absolute_difference_as_percent_of_the_mean_size": 22.4, "mean_absolute_difference_in_changes_between_members_as_percent_of_their_mean_size": null}, "LDA against r²SCAN+rVV10": {"on_each_member's_sign": {"agree": 4, "disagree": 0}, "on_each_pair's_order": {"agree": 0, "disagree": 0, "too_close_to_tell": 6}, "mean_difference": -0.081, "mean_absolute_difference_as_percent_of_the_mean_size": 6.4, "mean_absolute_difference_in_changes_between_members_as_percent_of_their_mean_size": null}, "one-shot HSE06 against r²SCAN+rVV10": {"on_each_member's_sign": {"agree": 4, "disagree": 0}, "on_each_pair's_order": {"agree": 0, "disagree": 0, "too_close_to_tell": 6}, "mean_difference": -0.322, "mean_absolute_difference_as_percent_of_the_mean_size": 25.3, "mean_absolute_difference_in_changes_between_members_as_percent_of_their_mean_size": null}, "HSE06 against r²SCAN+rVV10": {"on_each_member's_sign": {"agree": 3, "disagree": 0}, "on_each_pair's_order": {"agree": 0, "disagree": 0, "too_close_to_tell": 3}, "mean_difference": -0.33, "mean_absolute_difference_as_percent_of_the_mean_size": 26.1, "mean_absolute_difference_in_changes_between_members_as_percent_of_their_mean_size": null}}}, {"quantity": "the film's energy over the compound's usual crystal, against free HF and H2O at 0 K, in meV per cation", "methods_and_checks": ["Single points, in VASP unless another code is named, on r²SCAN+rVV10 structures that the learned potential PET-MAD searched, at 0 K with static nuclei. One-shot HSE06 is HSE06's energy and levels on r²SCAN+rVV10's orbitals, without self-consistency. It hasn't been checked against measurements. A search with twice the effort, from another seed, found a lower form, by over 0.02 J/m², in 3 of 34 films with an ending or moved ions that keep their phase. The largest gain was 0.09 J/m², or 8% of their mean surface energy. The records give the forms so found, but a film with no such start may have missed as much."], "members": [{"member": "4 layers", "note": "The bare film that its change counts from is only metastable, 0.17 J/m² over one that has left the phase, in r²SCAN+rVV10. Its polar shift is only rough, and can be off by up to 40% of the crystal's. It's taken from its middle cations' bonded anions alone, as the film is too thin or too rearranged for their whole cages.", "r²SCAN+rVV10": 760.6, "r²SCAN": 643.4, "PBEsol": 611.3, "LDA": 716.4, "one-shot HSE06": 595.7, "HSE06": 593.9}, {"member": "6 layers", "note": "The bare film that its change counts from is only metastable, 0.07 J/m² over one that has left the phase, in r²SCAN+rVV10.", "r²SCAN+rVV10": 524.8, "r²SCAN": 449.4, "PBEsol": 428.1, "LDA": 493.4, "one-shot HSE06": 422.5, "HSE06": 421.6}, {"member": "8 layers", "note": "The bare film that its change counts from is only metastable, 0.21 J/m² over one that has left the phase, in r²SCAN+rVV10.", "r²SCAN+rVV10": 404.5, "r²SCAN": 353.5, "PBEsol": 341.8, "LDA": 388.8, "one-shot HSE06": 343.8, "HSE06": 343.2}, {"member": "12 layers", "note": "The bare film that its change counts from is only metastable, 0.32 J/m² over one that has left the phase, in r²SCAN+rVV10.", "r²SCAN+rVV10": 283.0, "r²SCAN": 254.3, "PBEsol": 246.3, "LDA": 273.4, "one-shot HSE06": 251.8}], "agreement": {"margin": 3.0, "all methods": {"on_each_member's_sign": {"agree": 4, "disagree": 0}, "on_each_pair's_order": {"agree": 6, "disagree": 0}}, "r²SCAN against r²SCAN+rVV10": {"on_each_member's_sign": {"agree": 4, "disagree": 0}, "on_each_pair's_order": {"agree": 6, "disagree": 0}, "mean_difference": -68.1, "mean_absolute_difference_as_percent_of_the_mean_size": 13.8, "mean_absolute_difference_in_changes_between_members_as_percent_of_their_mean_size": 18.7}, "PBEsol against r²SCAN+rVV10": {"on_each_member's_sign": {"agree": 4, "disagree": 0}, "on_each_pair's_order": {"agree": 6, "disagree": 0}, "mean_difference": -86.3, "mean_absolute_difference_as_percent_of_the_mean_size": 17.5, "mean_absolute_difference_in_changes_between_members_as_percent_of_their_mean_size": 23.9}, "LDA against r²SCAN+rVV10": {"on_each_member's_sign": {"agree": 4, "disagree": 0}, "on_each_pair's_order": {"agree": 6, "disagree": 0}, "mean_difference": -25.2, "mean_absolute_difference_as_percent_of_the_mean_size": 5.1, "mean_absolute_difference_in_changes_between_members_as_percent_of_their_mean_size": 7.7}, "one-shot HSE06 against r²SCAN+rVV10": {"on_each_member's_sign": {"agree": 4, "disagree": 0}, "on_each_pair's_order": {"agree": 6, "disagree": 0}, "mean_difference": -89.8, "mean_absolute_difference_as_percent_of_the_mean_size": 18.2, "mean_absolute_difference_in_changes_between_members_as_percent_of_their_mean_size": 28.5}, "HSE06 against r²SCAN+rVV10": {"on_each_member's_sign": {"agree": 3, "disagree": 0}, "on_each_pair's_order": {"agree": 3, "disagree": 0}, "mean_difference": -110.0, "mean_absolute_difference_as_percent_of_the_mean_size": 19.6, "mean_absolute_difference_in_changes_between_members_as_percent_of_their_mean_size": 29.6}}}, {"quantity": "the film's gap, in eV", "methods_and_checks": ["Single points, in VASP unless another code is named, on r²SCAN+rVV10 structures that the learned potential PET-MAD searched, at 0 K with static nuclei. One-shot HSE06 is HSE06's energy and levels on r²SCAN+rVV10's orbitals, without self-consistency. The crystals' ionisation energies in HSE06, one-shot or self-consistent, against 9 from photoemission on oxides and GaN: 7% off on average (our mark is 10%), and 3 are too large in size; the changes between them are 71% off (mark 50%), and 24 of 27 go the right way. This missed our marks. A search with twice the effort, from another seed, found a lower form, by over 0.02 J/m², in 3 of 34 films with an ending or moved ions that keep their phase. The largest gain was 0.09 J/m², or 8% of their mean surface energy. The records give the forms so found, but a film with no such start may have missed as much. One-shot gaps are wider than self-consistent ones by 10% in TiO2, 32% in CeO2, and within 5% of them in our other compounds that had both."], "members": [{"member": "4 layers", "note": "The bare film that its change counts from is only metastable, 0.17 J/m² over one that has left the phase, in r²SCAN+rVV10. Its polar shift is only rough, and can be off by up to 40% of the crystal's. It's taken from its middle cations' bonded anions alone, as the film is too thin or too rearranged for their whole cages.", "r²SCAN+rVV10": 4.26, "one-shot HSE06": 5.46, "HSE06": 5.36}, {"member": "6 layers", "note": "The bare film that its change counts from is only metastable, 0.07 J/m² over one that has left the phase, in r²SCAN+rVV10.", "r²SCAN+rVV10": 4.12, "one-shot HSE06": 5.3, "HSE06": 5.16}, {"member": "8 layers", "note": "The bare film that its change counts from is only metastable, 0.21 J/m² over one that has left the phase, in r²SCAN+rVV10.", "r²SCAN+rVV10": 4.17, "one-shot HSE06": 5.35, "HSE06": 5.19}, {"member": "12 layers", "note": "The bare film that its change counts from is only metastable, 0.32 J/m² over one that has left the phase, in r²SCAN+rVV10.", "r²SCAN+rVV10": 3.94, "one-shot HSE06": 5.12}], "agreement": {"margin": 0.05, "all methods": {"on_each_member's_sign": {"agree": 4, "disagree": 0}, "on_each_pair's_order": {"agree": 5, "disagree": 0, "too_close_to_tell": 1}}, "one-shot HSE06 against r²SCAN+rVV10": {"on_each_member's_sign": {"agree": 4, "disagree": 0}, "on_each_pair's_order": {"agree": 5, "disagree": 0, "too_close_to_tell": 1}, "mean_difference": 1.19, "mean_absolute_difference_as_percent_of_the_mean_size": 28.7, "mean_absolute_difference_in_changes_between_members_as_percent_of_their_mean_size": 5.9}, "HSE06 against r²SCAN+rVV10": {"on_each_member's_sign": {"agree": 3, "disagree": 0}, "on_each_pair's_order": {"agree": 2, "disagree": 0, "too_close_to_tell": 1}, "mean_difference": 1.05, "mean_absolute_difference_as_percent_of_the_mean_size": 25.2, "mean_absolute_difference_in_changes_between_members_as_percent_of_their_mean_size": 57.1}}}, {"quantity": "the crystal's ionisation energy through the film's faces, as their mean, in eV", "methods_and_checks": ["Single points, in VASP unless another code is named, on r²SCAN+rVV10 structures that the learned potential PET-MAD searched, at 0 K with static nuclei. One-shot HSE06 is HSE06's energy and levels on r²SCAN+rVV10's orbitals, without self-consistency. The crystals' ionisation energies in HSE06, one-shot or self-consistent, against 9 from photoemission on oxides and GaN: 7% off on average (our mark is 10%), and 3 are too large in size; the changes between them are 71% off (mark 50%), and 24 of 27 go the right way. This missed our marks. A search with twice the effort, from another seed, found a lower form, by over 0.02 J/m², in 3 of 34 films with an ending or moved ions that keep their phase. The largest gain was 0.09 J/m², or 8% of their mean surface energy. The records give the forms so found, but a film with no such start may have missed as much. One-shot gaps are wider than self-consistent ones by 10% in TiO2, 32% in CeO2, and within 5% of them in our other compounds that had both."], "members": [{"member": "4 layers", "note": "The bare film that its change counts from is only metastable, 0.17 J/m² over one that has left the phase, in r²SCAN+rVV10. Its polar shift is only rough, and can be off by up to 40% of the crystal's. It's taken from its middle cations' bonded anions alone, as the film is too thin or too rearranged for their whole cages.", "r²SCAN+rVV10": 7.68, "one-shot HSE06": 8.43, "HSE06": 8.42}, {"member": "6 layers", "note": "The bare film that its change counts from is only metastable, 0.07 J/m² over one that has left the phase, in r²SCAN+rVV10.", "r²SCAN+rVV10": 7.44, "one-shot HSE06": 8.19, "HSE06": 8.17}, {"member": "8 layers", "note": "The bare film that its change counts from is only metastable, 0.21 J/m² over one that has left the phase, in r²SCAN+rVV10.", "r²SCAN+rVV10": 7.28, "one-shot HSE06": 8.03, "HSE06": 8.0}, {"member": "12 layers", "note": "The bare film that its change counts from is only metastable, 0.32 J/m² over one that has left the phase, in r²SCAN+rVV10.", "r²SCAN+rVV10": 7.16, "one-shot HSE06": 7.91}], "agreement": {"margin": 0.05, "all methods": {"on_each_member's_sign": {"agree": 4, "disagree": 0}, "on_each_pair's_order": {"agree": 6, "disagree": 0}}, "one-shot HSE06 against r²SCAN+rVV10": {"on_each_member's_sign": {"agree": 4, "disagree": 0}, "on_each_pair's_order": {"agree": 6, "disagree": 0}, "mean_difference": 0.75, "mean_absolute_difference_as_percent_of_the_mean_size": 10.1, "mean_absolute_difference_in_changes_between_members_as_percent_of_their_mean_size": 0.0}, "HSE06 against r²SCAN+rVV10": {"on_each_member's_sign": {"agree": 3, "disagree": 0}, "on_each_pair's_order": {"agree": 3, "disagree": 0}, "mean_difference": 0.73, "mean_absolute_difference_as_percent_of_the_mean_size": 9.8, "mean_absolute_difference_in_changes_between_members_as_percent_of_their_mean_size": 5.0}}}, {"quantity": "the energy of the change from the bare film, against free HF and H2O at 0 K, in eV for each pair of charges", "methods_and_checks": ["Single points, in VASP unless another code is named, on r²SCAN+rVV10 structures that the learned potential PET-MAD searched, at 0 K with static nuclei. One-shot HSE06 is HSE06's energy and levels on r²SCAN+rVV10's orbitals, without self-consistency. It hasn't been checked against measurements. A search with twice the effort, from another seed, found a lower form, by over 0.02 J/m², in 3 of 34 films with an ending or moved ions that keep their phase. The largest gain was 0.09 J/m², or 8% of their mean surface energy. The records give the forms so found, but a film with no such start may have missed as much."], "members": [{"member": "4 layers", "note": "The bare film that its change counts from is only metastable, 0.17 J/m² over one that has left the phase, in r²SCAN+rVV10. Its polar shift is only rough, and can be off by up to 40% of the crystal's. It's taken from its middle cations' bonded anions alone, as the film is too thin or too rearranged for their whole cages.", "r²SCAN+rVV10": -3.749, "r²SCAN": -3.722, "PBEsol": -3.39, "LDA": -3.42, "one-shot HSE06": -3.557, "HSE06": -3.547}, {"member": "6 layers", "note": "The bare film that its change counts from is only metastable, 0.07 J/m² over one that has left the phase, in r²SCAN+rVV10.", "r²SCAN+rVV10": -4.019, "r²SCAN": -3.826, "PBEsol": -3.78, "LDA": -4.243, "one-shot HSE06": -3.563, "HSE06": -3.559}, {"member": "8 layers", "note": "The bare film that its change counts from is only metastable, 0.21 J/m² over one that has left the phase, in r²SCAN+rVV10.", "r²SCAN+rVV10": -4.286, "r²SCAN": -4.182, "PBEsol": -3.831, "LDA": -3.916, "one-shot HSE06": -3.841, "HSE06": -3.822}, {"member": "12 layers", "note": "The bare film that its change counts from is only metastable, 0.32 J/m² over one that has left the phase, in r²SCAN+rVV10.", "r²SCAN+rVV10": -4.825, "r²SCAN": -4.667, "PBEsol": -4.353, "LDA": -4.488, "one-shot HSE06": -4.278}], "agreement": {"margin": 0.03, "all methods": {"on_each_member's_sign": {"agree": 4, "disagree": 0}, "on_each_pair's_order": {"agree": 4, "disagree": 1, "too_close_to_tell": 1}}, "r²SCAN against r²SCAN+rVV10": {"on_each_member's_sign": {"agree": 4, "disagree": 0}, "on_each_pair's_order": {"agree": 6, "disagree": 0}, "mean_difference": 0.12, "mean_absolute_difference_as_percent_of_the_mean_size": 2.9, "mean_absolute_difference_in_changes_between_members_as_percent_of_their_mean_size": 15.8}, "PBEsol against r²SCAN+rVV10": {"on_each_member's_sign": {"agree": 4, "disagree": 0}, "on_each_pair's_order": {"agree": 6, "disagree": 0}, "mean_difference": 0.381, "mean_absolute_difference_as_percent_of_the_mean_size": 9.0, "mean_absolute_difference_in_changes_between_members_as_percent_of_their_mean_size": 22.7}, "LDA against r²SCAN+rVV10": {"on_each_member's_sign": {"agree": 4, "disagree": 0}, "on_each_pair's_order": {"agree": 5, "disagree": 1}, "mean_difference": 0.203, "mean_absolute_difference_as_percent_of_the_mean_size": 7.5, "mean_absolute_difference_in_changes_between_members_as_percent_of_their_mean_size": 51.2}, "one-shot HSE06 against r²SCAN+rVV10": {"on_each_member's_sign": {"agree": 4, "disagree": 0}, "on_each_pair's_order": {"agree": 5, "disagree": 0, "too_close_to_tell": 1}, "mean_difference": 0.41, "mean_absolute_difference_as_percent_of_the_mean_size": 9.7, "mean_absolute_difference_in_changes_between_members_as_percent_of_their_mean_size": 30.8}, "HSE06 against r²SCAN+rVV10": {"on_each_member's_sign": {"agree": 3, "disagree": 0}, "on_each_pair's_order": {"agree": 2, "disagree": 0, "too_close_to_tell": 1}, "mean_difference": 0.375, "mean_absolute_difference_as_percent_of_the_mean_size": 9.3, "mean_absolute_difference_in_changes_between_members_as_percent_of_their_mean_size": 48.8}}}, {"quantity": "the mean surface stress, in N/m", "methods_and_checks": ["Single points, in VASP unless another code is named, on r²SCAN+rVV10 structures that the learned potential PET-MAD searched, at 0 K with static nuclei. One-shot HSE06 is HSE06's energy and levels on r²SCAN+rVV10's orbitals, without self-consistency. It hasn't been checked against measurements. A search with twice the effort, from another seed, found a lower form, by over 0.02 J/m², in 3 of 34 films with an ending or moved ions that keep their phase. The largest gain was 0.09 J/m², or 8% of their mean surface energy. The records give the forms so found, but a film with no such start may have missed as much."], "members": [{"member": "4 layers", "note": "The bare film that its change counts from is only metastable, 0.17 J/m² over one that has left the phase, in r²SCAN+rVV10. Its polar shift is only rough, and can be off by up to 40% of the crystal's. It's taken from its middle cations' bonded anions alone, as the film is too thin or too rearranged for their whole cages.", "r²SCAN+rVV10": 0.99}, {"member": "6 layers", "note": "The bare film that its change counts from is only metastable, 0.07 J/m² over one that has left the phase, in r²SCAN+rVV10.", "r²SCAN+rVV10": 1.3}, {"member": "8 layers", "note": "The bare film that its change counts from is only metastable, 0.21 J/m² over one that has left the phase, in r²SCAN+rVV10.", "r²SCAN+rVV10": 2.79}, {"member": "12 layers", "note": "The bare film that its change counts from is only metastable, 0.32 J/m² over one that has left the phase, in r²SCAN+rVV10.", "r²SCAN+rVV10": 2.86}]}, {"quantity": "the vacuum's level beside the polarisation's negative face, over that beside its positive one, in eV", "methods_and_checks": ["Single points, in VASP unless another code is named, on r²SCAN+rVV10 structures that the learned potential PET-MAD searched, at 0 K with static nuclei. One-shot HSE06 is HSE06's energy and levels on r²SCAN+rVV10's orbitals, without self-consistency. It hasn't been checked against measurements. A search with twice the effort, from another seed, found a lower form, by over 0.02 J/m², in 3 of 34 films with an ending or moved ions that keep their phase. The largest gain was 0.09 J/m², or 8% of their mean surface energy. The records give the forms so found, but a film with no such start may have missed as much."], "members": [{"member": "4 layers", "note": "The bare film that its change counts from is only metastable, 0.17 J/m² over one that has left the phase, in r²SCAN+rVV10. Its polar shift is only rough, and can be off by up to 40% of the crystal's. It's taken from its middle cations' bonded anions alone, as the film is too thin or too rearranged for their whole cages.", "r²SCAN+rVV10": 0.94, "r²SCAN": 0.94, "PBEsol": 0.88, "LDA": 0.87}, {"member": "6 layers", "note": "The bare film that its change counts from is only metastable, 0.07 J/m² over one that has left the phase, in r²SCAN+rVV10.", "r²SCAN+rVV10": 0.33, "r²SCAN": 0.33, "PBEsol": 0.32, "LDA": 0.32}, {"member": "8 layers", "note": "The bare film that its change counts from is only metastable, 0.21 J/m² over one that has left the phase, in r²SCAN+rVV10.", "r²SCAN+rVV10": 0.51, "r²SCAN": 0.51, "PBEsol": 0.5, "LDA": 0.49}, {"member": "12 layers", "note": "The bare film that its change counts from is only metastable, 0.32 J/m² over one that has left the phase, in r²SCAN+rVV10.", "r²SCAN+rVV10": 0.3, "r²SCAN": 0.29, "PBEsol": 0.31, "LDA": 0.31}], "agreement": {"margin": 0.05, "all methods": {"on_each_member's_sign": {"agree": 4, "disagree": 0}, "on_each_pair's_order": {"agree": 5, "disagree": 0, "too_close_to_tell": 1}}, "r²SCAN against r²SCAN+rVV10": {"on_each_member's_sign": {"agree": 4, "disagree": 0}, "on_each_pair's_order": {"agree": 5, "disagree": 0, "too_close_to_tell": 1}, "mean_difference": -0.0025, "mean_absolute_difference_as_percent_of_the_mean_size": 0.5, "mean_absolute_difference_in_changes_between_members_as_percent_of_their_mean_size": 1.4}, "PBEsol against r²SCAN+rVV10": {"on_each_member's_sign": {"agree": 4, "disagree": 0}, "on_each_pair's_order": {"agree": 5, "disagree": 0, "too_close_to_tell": 1}, "mean_difference": -0.0175, "mean_absolute_difference_as_percent_of_the_mean_size": 4.3, "mean_absolute_difference_in_changes_between_members_as_percent_of_their_mean_size": 10.0}, "LDA against r²SCAN+rVV10": {"on_each_member's_sign": {"agree": 4, "disagree": 0}, "on_each_pair's_order": {"agree": 5, "disagree": 0, "too_close_to_tell": 1}, "mean_difference": -0.0225, "mean_absolute_difference_as_percent_of_the_mean_size": 5.3, "mean_absolute_difference_in_changes_between_members_as_percent_of_their_mean_size": 11.9}}}, {"quantity": "the polar shift in the film's middle, as a percentage of the crystal's", "methods_and_checks": ["Single points, in VASP unless another code is named, on r²SCAN+rVV10 structures that the learned potential PET-MAD searched, at 0 K with static nuclei. One-shot HSE06 is HSE06's energy and levels on r²SCAN+rVV10's orbitals, without self-consistency. It hasn't been checked against measurements. A search with twice the effort, from another seed, found a lower form, by over 0.02 J/m², in 3 of 34 films with an ending or moved ions that keep their phase. The largest gain was 0.09 J/m², or 8% of their mean surface energy. The records give the forms so found, but a film with no such start may have missed as much."], "members": [{"member": "4 layers", "note": "The bare film that its change counts from is only metastable, 0.17 J/m² over one that has left the phase, in r²SCAN+rVV10. Its polar shift is only rough, and can be off by up to 40% of the crystal's. It's taken from its middle cations' bonded anions alone, as the film is too thin or too rearranged for their whole cages."}, {"member": "6 layers", "note": "The bare film that its change counts from is only metastable, 0.07 J/m² over one that has left the phase, in r²SCAN+rVV10.", "r²SCAN+rVV10": 106.0}, {"member": "8 layers", "note": "The bare film that its change counts from is only metastable, 0.21 J/m² over one that has left the phase, in r²SCAN+rVV10.", "r²SCAN+rVV10": 112.0}, {"member": "12 layers", "note": "The bare film that its change counts from is only metastable, 0.32 J/m² over one that has left the phase, in r²SCAN+rVV10.", "r²SCAN+rVV10": 107.0}]}]}